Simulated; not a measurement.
{"formula": "La2I5", "space_group": "P2_1/m", "property": "infrared spectrum", "method": {"name": "r²SCAN+rVV10, from the harmonic vibrations at Γ and the Born charges, with those charges from Berry phases, and with the electronic permittivity in PBEsol", "program": "dft", "known_error": "In our tests of r²SCAN on 200 measured infrared and Raman lines of 41 crystals, half of the frequencies were within 1.6% and nine in ten within 7%, soft ones worst, but no intensity was compared with a measurement; none of those tests was on a magnet."}, "notes": ["By symmetry, the optical modes are 14Ag + 7Bg, seen in Raman spectra alone; and 6Au + 12Bu, seen in infrared spectra alone.", "Only a few kinds of bond are examined in naming a mode's motion, so it may also stretch others.", "The lines are at their harmonic, transverse frequencies. Stability away from Γ wasn't calculated. Intensities are areas, averaged over directions and for a mole of the formula as it's written. A relative one has the largest as 100, and is null where symmetry forbids the line. Brackets give the direction of the field that is absorbed. Only the main shares of the kinetic energy are given.", "The values leave out spin–orbit coupling.", "The remaining notes are on the crystal's structure and ground state.", "r²SCAN+rVV10 can choose the wrong magnetic order, or give one to a crystal that really has none."], "caution": "The crystal's structure or ground state is in some doubt; see the notes after the results.", "structure": {"cell": {"a": 8.665, "b": 4.431, "c": 14.588, "beta": 90.15}, "sites": [["La", "2e", 0.0797, 0.25, 0.3416], ["La", "2e", 0.5867, 0.25, 0.8415], ["I", "2e", 0.1424, 0.25, 0.1193], ["I", "2e", 0.1632, 0.25, 0.7264], ["I", "2e", 0.4535, 0.25, 0.321], ["I", "2e", 0.6498, 0.25, 0.0711], ["I", "2e", 0.8053, 0.25, 0.5085]], "relaxed_in": "r²SCAN+rVV10", "starting_structure": "a measured one from the Crystallography Open Database"}, "values": {"infrared_active_lines": 18, "strongest_line_cm-1": 118, "its_intensity_km_per_mol": 195, "total_intensity_km_per_mol": 617, "highest_polar_longitudinal_frequency_cm-1": 158, "lines": [{"frequency_cm-1": 26, "symmetry": "Ag", "relative_intensity": null, "raman_active": true, "kinetic_energy": "I 64%, La 36%"}, {"frequency_cm-1": 32, "symmetry": "Bu (⊥ b)", "relative_intensity": 4, "raman_active": false, "kinetic_energy": "I 69%, La 31%"}, {"frequency_cm-1": 34, "symmetry": "Bg", "relative_intensity": null, "raman_active": true, "kinetic_energy": "I 67%, La 33%"}, {"frequency_cm-1": 39, "symmetry": "Au (∥ b)", "relative_intensity": 0, "raman_active": false, "kinetic_energy": "I 65%, La 35%"}, {"frequency_cm-1": 40, "symmetry": "Ag", "relative_intensity": null, "raman_active": true, "kinetic_energy": "I 65%, La 35%"}, {"frequency_cm-1": 52, "symmetry": "Ag", "relative_intensity": null, "raman_active": true, "kinetic_energy": "I 91%"}, {"frequency_cm-1": 52, "symmetry": "Bu (⊥ b)", "relative_intensity": 3, "raman_active": false, "kinetic_energy": "I 86%"}, {"frequency_cm-1": 53, "symmetry": "Bg", "relative_intensity": null, "raman_active": true, "kinetic_energy": "I 55%, La 45%"}, {"frequency_cm-1": 57, "symmetry": "Ag", "relative_intensity": null, "raman_active": true, "kinetic_energy": "I 67%, La 33%"}, {"frequency_cm-1": 63, "symmetry": "Ag", "relative_intensity": null, "raman_active": true, "kinetic_energy": "I 77%, La 23%"}, {"frequency_cm-1": 65, "symmetry": "Bu (⊥ b)", "relative_intensity": 0, "raman_active": false, "kinetic_energy": "I 71%, La 29%"}, {"frequency_cm-1": 71, "symmetry": "Au (∥ b)", "relative_intensity": 0, "raman_active": false, "kinetic_energy": "I 98%"}, {"frequency_cm-1": 72, "symmetry": "Bg", "relative_intensity": null, "raman_active": true, "kinetic_energy": "I 100%"}, {"frequency_cm-1": 74, "symmetry": "Bu (⊥ b)", "relative_intensity": 8, "raman_active": false, "kinetic_energy": "I 94%"}, {"frequency_cm-1": 77, "symmetry": "Au (∥ b)", "relative_intensity": 0, "raman_active": false, "kinetic_energy": "I 100%"}, {"frequency_cm-1": 80, "symmetry": "Bg", "relative_intensity": null, "raman_active": true, "kinetic_energy": "I 99%"}, {"frequency_cm-1": 81, "symmetry": "Bu (⊥ b)", "relative_intensity": 2, "raman_active": false, "kinetic_energy": "I 92%"}, {"frequency_cm-1": 81, "symmetry": "Ag", "relative_intensity": null, "raman_active": true, "kinetic_energy": "I 96%"}, {"frequency_cm-1": 85, "symmetry": "Au (∥ b)", "relative_intensity": 0, "raman_active": false, "kinetic_energy": "I 98%"}, {"frequency_cm-1": 85, "symmetry": "Bg", "relative_intensity": null, "raman_active": true, "kinetic_energy": "I 99%"}, {"frequency_cm-1": 86, "symmetry": "Ag", "relative_intensity": null, "raman_active": true, "kinetic_energy": "I 98%"}, {"frequency_cm-1": 89, "symmetry": "Bu (⊥ b)", "relative_intensity": 0, "raman_active": false, "kinetic_energy": "I 98%"}, {"frequency_cm-1": 94, "symmetry": "Ag", "relative_intensity": null, "raman_active": true, "kinetic_energy": "I 98%"}, {"frequency_cm-1": 106, "symmetry": "Ag", "relative_intensity": null, "raman_active": true, "kinetic_energy": "I 99%"}, {"frequency_cm-1": 107, "symmetry": "Bu (⊥ b)", "relative_intensity": 2, "raman_active": false, "kinetic_energy": "I 98%"}, {"frequency_cm-1": 108, "symmetry": "Ag", "relative_intensity": null, "raman_active": true, "kinetic_energy": "I 95%"}, {"frequency_cm-1": 109, "symmetry": "Bu (⊥ b)", "relative_intensity": 0, "raman_active": false, "kinetic_energy": "I 96%"}, {"frequency_cm-1": 114, "symmetry": "Au (∥ b)", "relative_intensity": 77, "raman_active": false, "kinetic_energy": "La 62%, I 38%", "motion": "stretches La–I"}, {"frequency_cm-1": 115, "symmetry": "Bg", "relative_intensity": null, "raman_active": true, "kinetic_energy": "La 56%, I 44%", "motion": "stretches La–I"}, {"frequency_cm-1": 118, "symmetry": "Bu (⊥ b)", "relative_intensity": 100, "raman_active": false, "kinetic_energy": "La 53%, I 47%", "motion": "stretches La–I"}, {"frequency_cm-1": 120, "symmetry": "Au (∥ b)", "relative_intensity": 64, "raman_active": false, "kinetic_energy": "La 68%, I 32%", "motion": "stretches La–I"}, {"frequency_cm-1": 120, "symmetry": "Bg", "relative_intensity": null, "raman_active": true, "kinetic_energy": "La 63%, I 37%", "motion": "stretches La–I"}, {"frequency_cm-1": 123, "symmetry": "Ag", "relative_intensity": null, "raman_active": true, "kinetic_energy": "La 53%, I 47%", "motion": "stretches La–I"}, {"frequency_cm-1": 130, "symmetry": "Ag", "relative_intensity": null, "raman_active": true, "kinetic_energy": "La 59%, I 41%", "motion": "stretches La–I"}, {"frequency_cm-1": 133, "symmetry": "Bu (⊥ b)", "relative_intensity": 17, "raman_active": false, "kinetic_energy": "La 59%, I 41%", "motion": "stretches La–I"}, {"frequency_cm-1": 137, "symmetry": "Ag", "relative_intensity": null, "raman_active": true, "kinetic_energy": "La 70%, I 30%", "motion": "stretches La–I"}, {"frequency_cm-1": 142, "symmetry": "Bu (⊥ b)", "relative_intensity": 0, "raman_active": false, "kinetic_energy": "La 60%, I 40%", "motion": "stretches La–I"}, {"frequency_cm-1": 151, "symmetry": "Ag", "relative_intensity": null, "raman_active": true, "kinetic_energy": "La 68%, I 32%", "motion": "stretches La–I"}, {"frequency_cm-1": 151, "symmetry": "Bu (⊥ b)", "relative_intensity": 37, "raman_active": false, "kinetic_energy": "La 71%, I 29%", "motion": "stretches La–I"}]}, "ground_state": {"method": "r²SCAN+rVV10", "program": "dft", "energy_above_hull_meV_per_atom": 0, "magnetic_order": "antiferromagnetic", "kind_of_order_is_decided_in_this_method": false}, "notes_on_the_results": {"notes": ["HSE06 gave no electronic permittivity. One of its runs stopped before its end. So PBEsol stood in for HSE06. In our tests PBEsol+U's value was 8 to 34% above HSE06's in seven magnets, and 81% in one with a narrow gap, so it doesn't compare well with another crystal's in HSE06.", "The Born charges, as means over directions and each element's atoms, are 3.06 for La and −1.22 for I. A line's dipole needn't follow from the mean Born charges, since their principal values run from 2.29 to 3.83 for La and from −2.16 to −0.53 for I.", "The remaining notes are on the crystal's structure and ground state.", "The magnetic order is undecided, since the lowest states are too close to rank with confidence.", "The gap depends on the order: in r²SCAN+rVV10 and on the same k-points, another state, with a net moment of 1.0 μB per formula unit, has a gap that is 0.19 eV narrower.", "In r²SCAN+rVV10, a gap as narrow as this crystal's is often half the real one, or less."]}, "run_times": {"this_property": ["r²SCAN+rVV10 finite-difference Γ-point phonons with their ground state (28 atoms, 42 k-points, spin-polarised): 3.3 h on 16 vCPUs (Intel Xeon).", "r²SCAN+rVV10 single point with Berry-phase polarisation, 15 runs (28 atoms, 81 k-points, spin-polarised): 42 s to 6.4 min each on 16 vCPUs, summing to 52 min.", "r²SCAN+rVV10 single point with Berry-phase polarisation, 14 runs (28 atoms, 81 k-points, spin-polarised): 83 s to 5.0 min each on 32 vCPUs, summing to 43 min.", "HSE06 single point (28 atoms, 8 k-points, spin-polarised): 1.7 min on 16 vCPUs (AMD EPYC).", "HSE06 DFPT permittivity and Born charges with their ground state, unfinished (28 atoms, 8 k-points, spin-polarised): 20 h on 32 vCPUs (Intel Xeon).", "PBEsol single point (28 atoms, 8 k-points, spin-polarised): 38 s on 4 vCPUs (Intel Xeon).", "PBEsol single point (28 atoms, 42 k-points, spin-polarised): 28 s on 16 vCPUs (Intel Xeon).", "PBEsol single point with band energies, 3 runs (28 atoms, 42 k-points, spin-polarised): from 26 s (bands at 15 k-points) to 88 s (bands at 30 k-points) on 16 vCPUs, summing to 2.9 min.", "PBEsol DFPT permittivity and Born charges with their ground state (28 atoms, 42 k-points, 192-point k-mesh for the field's response in a reduced basis, spin-polarised): 70 min on 32 vCPUs (Intel Xeon).", "Together these used 768 vCPU-hours."]}}